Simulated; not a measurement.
{"formula": "Zr2GaGe3", "space_group": "Amm2", "property": "relaxed structure and formation energy", "method": {"name": "r²SCAN", "program": "dft", "known_error": "On alloys and other crystals with few anions or none in our tests, it missed measured formation enthalpies by 0.05 eV per atom and volumes by 1.5% on average. Its competing phases and elements may have used one too. Put on one zero, their energies agreed within 0.13 meV per atom in nine of ten, but about one magnetic run in fifty ended in another state."}, "notes": ["A learned potential took the relaxation's first steps, and DFT finished it. No distortion of lower symmetry was looked for, except any that an order of spins or orbitals brings, so the crystal may be unstable against one.", "The hull is built from a list of measured and predicted phases of these elements, in the same method. Most of those were relaxed by a learned potential and then loosely by DFT, which in a few left the potential's cell as it was.", "In our tests the cohesive energies of 22 transition metals missed by 0.4 eV per atom on average, and a compound carries its elements' errors in proportion.", "The states at the Fermi level are averaged over about 0.1 eV.", "A label such as Zr1 counts that element's sites, in the structure's order.", "The formation energy is relative to ω-Zr (lower in r²SCAN than its usual form), α-Ga and diamond Ge.", "Our list of phases has no other structure of this formula, so none was compared."], "structure": {"cell": {"a": 3.78, "b": 3.82, "c": 15.059}, "sites": [["Zr", "2a", 0, 0, 0], ["Zr", "2b", 0.5, 0, 0.2042], ["Ga", "2a", 0, 0, 0.3519], ["Ge", "2a", 0, 0, 0.6625], ["Ge", "2b", 0.5, 0, 0.5407], ["Ge", "2b", 0.5, 0, 0.8523]], "relaxed_in": "r²SCAN", "before_relaxation": {"source": "a guess, made by putting other elements into another crystal's structure, and relaxing or resizing it with learned potentials", "space_group": "Amm2", "cell": {"a": 3.754, "b": 3.809, "c": 15.275}, "sites": [["Zr", "2a", 0, 0, 0], ["Zr", "2b", 0.5, 0, 0.2067], ["Ga", "2a", 0, 0, 0.3533], ["Ge", "2a", 0, 0, 0.662], ["Ge", "2b", 0.5, 0, 0.5436], ["Ge", "2b", 0.5, 0, 0.8533]]}}, "values": {"formation_energy_eV_per_atom": -0.638, "energy_above_hull_meV_per_atom": 0, "cohesive_energy_eV_per_atom": 4.95, "band_gap_eV": 0.0, "states_at_fermi_level_per_eV_per_atom": 0.26, "unenhanced_sommerfeld_coefficient_mJ_per_K2_per_mol_of_atoms": 0.61, "density_g_per_cm3": 7.18, "volume_Å3_per_atom": 18.12, "magnetic_order": "none", "dimensions_of_bonding": 3, "is_polar": true, "nearest_neighbours_Å": {"Ge–Ge": 2.63, "Ga–Ge": 2.69, "Zr–Ge": 2.76}, "neighbours": {"Zr1": "8 Ge (4 at 2.76, 2 at 2.92 and 2 at 3.10 Å), 2 Ga at 2.94 Å and 2 Zr at 3.61 Å", "Zr2": "8 Ge (4 at 2.76, 2 at 2.94 and 2 at 3.12 Å), 2 Ga at 2.92 Å and 2 Zr at 3.61 Å", "Ga": "4 Ge at 2.69 Å and 4 Zr (2 at 2.92 and 2 at 2.94 Å)", "Ge1": "2 Ge at 2.63 Å and 6 Zr (4 at 2.76 and 2 at 3.10 Å)", "Ge2": "2 Ge at 2.63 Å and 6 Zr (4 at 2.76 and 2 at 3.12 Å)", "Ge3": "4 Ga at 2.69 Å and 4 Zr (2 at 2.92 and 2 at 2.94 Å)"}, "shortest_distances_of_other_pairs_Å": {"Ga–Ga": 3.78}, "lowest_mixture_of_other_formulas": [{"formula": "Zr4GaGe7", "space_group": "I-4m2", "share_of_atoms": 0.857, "formation_energy_eV_per_atom": -0.637, "structure_is_by_analogy": true}, {"formula": "ZrGa2", "space_group": "Imma", "share_of_atoms": 0.143, "formation_energy_eV_per_atom": -0.642, "structure_is_from": "our own calculations"}], "energy_above_that_mixture_meV_per_atom": -1}, "notes_on_the_results": {"notes": ["The ZrGa₂ in the mixture lies 26 meV per atom below a measured form, which is in space group Cmmm (COD 1522709).", "The relaxed crystal is itself among the listed phases, one built by analogy with a form of Ti₂AlGe₃.", "No lower state came from starting with parallel spins."]}, "run_times": {"relaxation_and_ground_state": ["The learned potential PET-MAD, first guess at the structure, which DFT may not use (6 atoms): 11 s on 4 vCPUs (AMD EPYC).", "r²SCAN single point, 5 runs (6 atoms): from 11 s (270 k-points, light settings) to 28 s (800 k-points) on 4 vCPUs (AMD EPYC), summing to 84 s.", "r²SCAN relaxation (6 atoms, 384 k-points, 6 steps): 27 s on 4 vCPUs (AMD EPYC).", "r²SCAN relaxation (6 atoms, 800 k-points, 5 steps): 16 s on 16 vCPUs (AMD EPYC).", "r²SCAN single point with band energies (6 atoms, 448 k-points, bands at 302 k-points): 11 s on 16 vCPUs (AMD EPYC).", "Together these used 15 vCPU-minutes."]}}